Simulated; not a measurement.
{"formula": "MnBO3", "space_group": "C2/c", "property": "relaxed structure and formation energy", "method": {"name": "r²SCAN+U (U = 1.7 eV on Mn)", "program": "dft", "known_error": "On oxides and halides with a U in our tests, it missed measured formation enthalpies by 0.03 eV per atom and volumes by 1% on average. Its competing phases and elements may have used any of our builds. Put on one zero, their energies agreed within 0.13 meV per atom in nine of ten, but about one magnetic run in fifty ended in another state."}, "notes": ["A learned potential took the relaxation's first steps, and DFT finished it. No distortion of lower symmetry was looked for, except any that an order of spins or orbitals brings, so the crystal may be unstable against one.", "The hull is built from a list of measured and predicted phases of these elements, in the same method. Most of those were relaxed by a learned potential and then loosely by DFT, which in a few left the potential's cell as it was.", "The energies of the metals with a U, and of O₂, F₂ and Cl₂, each have a shift that is fitted to measured formation enthalpies.", "A label such as O1 counts that element's sites, in the structure's order.", "The formation energy is relative to Mn's fitted energy, α-rhombohedral B and O₂'s fitted energy.", "The relaxed crystal is itself among the listed phases, one from the Materials Project.", "In our tests on oxides, the gap in r²SCAN with a U missed measured ones by 0.5 eV on average, and was about as often too wide as too narrow.", "r²SCAN+U can choose the wrong magnetic order, or give one to a crystal that really has none."], "caution": "Some of these results are doubtful; see the notes after them.", "values": {"formation_energy_eV_per_atom": -2.346, "energy_above_hull_meV_per_atom": 0, "band_gap_eV": 0.5, "gap_is_direct": false, "least_direct_gap_eV": 0.62, "density_g_per_cm3": 4.13, "volume_Å3_per_atom": 9.15, "magnetic_order": "ferromagnetic", "kind_of_order_is_decided_in_this_method": true, "net_moment_μB_per_formula_unit": 4.0, "dimensions_of_bonding": 3, "is_polar": false, "nearest_neighbours_Å": {"B–O": 1.37, "Mn–O": 1.92}, "neighbours": {"Mn": "6 O (2 at 1.92, 2 at 2.00 and 2 at 2.23 Å) [MnO₆ octahedron, uneven bonds, angles 87 to 93°]", "B": "3 O (2 at 1.37 and 1 at 1.39 Å)", "O1": "1 B at 1.39 Å and 2 Mn at 2.00 Å", "O2": "1 B at 1.37 Å and 2 Mn at 1.92 and 2.23 Å"}, "shortest_distances_of_other_pairs_Å": {"Mn–Mn": 3.52}, "lowest_mixture_of_other_formulas": [{"formula": "MnB4O7", "space_group": "Pbca", "share_of_atoms": 0.554, "formation_energy_eV_per_atom": -2.604, "structure_is_from": "the Materials Project"}, {"formula": "Mn7BO12", "space_group": "I4_1/acd", "share_of_atoms": 0.308, "formation_energy_eV_per_atom": -2.103, "structure_is_by_analogy": true}, {"formula": "MnO2", "space_group": "Pnnm", "share_of_atoms": 0.139, "formation_energy_eV_per_atom": -1.835, "structure_is_from": "the Materials Project"}], "energy_above_that_mixture_meV_per_atom": -2}, "structure": {"cell": {"a": 8.234, "b": 4.543, "c": 5.825, "beta": 122.88}, "sites": [["Mn", "4c", 0.25, 0.25, 0], ["B", "4e", 0, 0.2352, 0.25], ["O", "4e", 0, 0.5404, 0.25], ["O", "8f", 0.1507, 0.0871, 0.2653]], "relaxed_in": "r²SCAN+U (U = 1.7 eV on Mn)", "before_relaxation": {"source": "a calculated one from the Materials Project", "space_group": "C2/c", "cell": {"a": 8.195, "b": 4.545, "c": 5.766, "beta": 122.54}, "sites": [["Mn", "4c", 0.25, 0.25, 0], ["B", "4e", 0, 0.2363, 0.25], ["O", "4e", 0, 0.5415, 0.25], ["O", "8f", 0.151, 0.0872, 0.2645]]}}, "notes_on_the_results": {"notes": ["Through its 6 O, Mn shares corners with 6 Mn (Mn–O–Mn 123 to 126°) and 6 B. Through its 3 O, B shares corners with 6 Mn.", "Another structure of this formula, one from the Materials Project in space group P-1, lies 12 meV per atom above the crystal.", "The gap depends on the magnetic order: on the k-points of the final runs in r²SCAN+U, an order with opposed spins at +7.6 meV per Mn has a gap about 0.5 eV wider than the given order's.", "Occupations of the d shells' natural orbitals, out of 1 for each spin, with U = 1.7 eV on Mn: Mn, majority 1.00 × 2, 0.99, 0.98, 0.48 and minority 0.23, 0.13, 0.08, 0.04 × 2.", "The electrons with a U may settle in several states, and this is the lowest that a search found in this cell.", "The band gap is indirect, from the zone-boundary point k = (1, 0, 0) to a point near k = (0, 0.62, 0). Both edges of the gap belong to the majority spin. The least direct gap within one spin lies at a point near k = (0, 0.67, 0). Here k is in the reciprocal axes of the conventional cell."]}, "run_times": {"relaxation_and_ground_state": ["r²SCAN+U single point, 16 runs (spin-polarised): from 4 s (10 atoms, 60 k-points, light settings) to 32 s (10 atoms, 448 k-points) on 4 vCPUs, summing to 3.8 min.", "r²SCAN+U single point, 6 runs (spin-polarised): from 6 s (20 atoms, 72 k-points, light settings) to 40 s (20 atoms, 224 k-points) on 16 vCPUs, summing to 1.8 min.", "r²SCAN+U search for the lowest filling of the orbitals, 2 runs (10 atoms, 30 k-points, spin-polarised, light settings): 6 to 7 s each on 4 vCPUs (Intel Xeon).", "r²SCAN+U relaxation, 2 runs (spin-polarised, 6 steps): 25 s (20 atoms, 54 k-points) and 26 s (10 atoms, 200 k-points) on 4 vCPUs (Intel Xeon 6975P-C).", "r²SCAN+U relaxation, 2 runs (60 k-points, spin-polarised): 17 s (20 atoms, 8 steps) and 68 s (40 atoms, 6 steps) on 16 vCPUs.", "r²SCAN+U single point with band energies (10 atoms, 448 k-points, bands at 376 k-points, spin-polarised): 16 s on 16 vCPUs (AMD EPYC).", "r²SCAN+U single point with band energies, 2 runs (10 atoms, 448 k-points, spin-polarised): 12 s (bands at 15 k-points) and 25 s (bands at 22 k-points) on 4 vCPUs.", "Together these used 77 vCPU-minutes."]}}